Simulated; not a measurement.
{"formula": "SrPt2In2", "space_group": "I4/mmm", "property": "Bader charges", "method": {"name": "r²SCAN, with Bader's analysis of the density", "program": "our DFT code", "known_error": "In our tests on over 100 crystals, our DFT code's and VASP's mean charges of an element differed by 0.01 e in the median, and by about 0.3 e at most, in perchlorates, where our DFT code's match a calculation with all the electrons."}, "notes": ["A Bader charge is not an oxidation state: in a salt it's usually smaller, and in an alloy it also counts how the atoms share the space.", "Our own script averages the atoms' charges, and gives any maximum of the density on a bond between two like atoms of a non-metal or metalloid to those atoms.", "Electrons between the atoms, as in an electride, count as an atom's unless the density has a maximum there.", "The values leave out spin–orbit coupling."], "caution": "The crystal's structure or ground state is in some doubt; see the notes after the results.", "structure": {"cell": {"a": 4.455, "c": 11.656}, "sites": [["Sr", "2a", 0, 0, 0], ["Pt", "4e", 0, 0, 0.3874], ["In", "4d", 0, 0.5, 0.25]], "relaxed_in": "r²SCAN", "starting_structure": "a calculated one from the Alexandria database"}, "values": {"mean_charges_e": {"Sr": 1.46, "Pt": -1.26, "In": 0.53}, "mean_basin_volumes_Å3": {"Sr": 19.2, "Pt": 28.2, "In": 20.0}}, "ground_state": {"method": "r²SCAN", "program": "our DFT code", "energy_above_hull_meV_per_atom": 11, "magnetic_order": "none"}, "notes_on_the_results": {"notes": ["The remaining notes are on the crystal's structure and ground state.", "The crystal lies 11 meV per atom above another structure of this formula, one from Alexandria in space group P2_1/m."]}, "run_times": {"this_property": ["Our DFT code, r²SCAN single point with Bader charges (5 atoms, 864 k-points): 14 s on 4 vCPUs (AMD EPYC)."]}}